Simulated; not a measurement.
{"material": "Fm-3m MgO(100) on Fm-3m Pd(100)", "what": "A dielectric film's permittivity, and the inverse capacitance of its ideal interface, calculated in r²SCAN+rVV10", "check_against_measurements": "The interface capacitance from this method failed its check against measurements, so it is only an ideal, abrupt interface's and shouldn't be taken for a real device's. On six measured capacitors it did worse than guessing, being about 60 m²/F too low for two of amorphous Al₂O₃, for which sapphire stood in, and from 7 too low to 9 too high for the others. The permittivities were far better than guessing, but also missed the bars that were set beforehand: the static one through a few crystals with soft modes, and the electronic one narrowly.", "cell": {"method": "Both lattices are from r²SCAN+rVV10 in VASP, and the electrode is strained to fit the film. This is the pair's smallest fit, whose faces needn't be those that would grow. The learned potential PET-MAD, with D3's dispersion, relaxed 32 placings and chose the endings and how the two lie. r²SCAN+rVV10 in our DFT code then relaxed the stack to 0.01 eV/Å, within any symmetry that it nearly had, and with the electrode's last 3 Å held where that potential left it. The DFT runs have no spin. It wasn't searched for unstable modes, and nothing tests whether the two would react.", "film": {"bulk_lattice_lengths_A": [4.185, 4.185, 4.185], "atoms": 88, "thickness_between_outer_atoms_A": 21.1, "plane_at_the_interface_before_relaxing": "4 Mg and 4 O"}, "electrode": {"bulk_lattice_lengths_A": [3.897, 3.897, 3.897], "atoms": 25, "thickness_between_outer_atoms_A": 8.4, "plane_at_the_interface_before_relaxing": "5 Pd", "strain_in_the_plane": "−4.0% and −4.0%"}, "shortest_distance_across": "2.31 Å, from the electrode's Pd to the film's O"}, "definitions": "The permittivity is along the film's normal. For a film of thickness t, 1/C per area is t/(ε ε₀) plus this one interface's inverse capacitance, and a capacitor's other interface adds its own. t counts from where the film would begin if all its atoms had the density of its middle, and each Å by which that plane is moved into the film adds 11.29/ε m²/F. A negative value only means that the film acts thinner than t. The added oxide thickness is the same quantity in Å of SiO₂. The electrode's imperfect screening is included. A small part of that, the Fermi level's rise within its bands, was worked out from its levels outside the program. Here t counts from 1.33 Å above the electrode's highest atom. Our DFT code's own output counts t from the input's dielectric_boundary, midway between the two sides, and lacks that small part, so it prints another value.", "with_relaxed_ions": {"method": "r²SCAN+rVV10, on 5×5 k-points with 0.15 eV of Gaussian smearing. A charged sheet over the film draws in 3×10¹² electrons per cm², and the values come from a straight line through the potential's change in the film. The ions relax in its field, at 0 K, with the film free along its normal and in shear but clamped in its plane. Constant forces cancel those that the first relaxation left.", "program": "Our DFT code (PAW, 500 eV)", "known_error": "The permittivity was a median of 4% from measurements at room temperature, on 39 crystals, but four of the five measured above 30 came out 18 to 110% too high. The inverse capacitance failed its check, and in trials on about 40 stacks a thicker film, a tighter relaxation or an electrode's finer k-mesh moved it by up to 0.8 m²/F, but for one that then fell into another structure.", "errors_from_the_lines_bend_and_any_leak_alone": {"permittivity": 0.003, "inverse_capacitance_m2_per_F": 0.005}, "static_permittivity": 9.8, "inverse_interface_capacitance_m2_per_F": -0.8, "added_oxide_thickness_A": -0.3}, "with_frozen_ions": {"method": "r²SCAN+rVV10, on 5×5 k-points with 0.15 eV of Gaussian smearing. A charged sheet over the film draws in 3×10¹² electrons per cm², and the values come from a straight line through the potential's change in the film. The ions are frozen.", "program": "Our DFT code (PAW, 500 eV)", "known_error": "The permittivity was 5% too high on average, against 36 measured crystals. This inverse capacitance wasn't compared with measurements. A k-mesh twice as fine moved it by up to 0.3 m²/F on ten electrodes. VASP repeated it within 0.5 on five of the six stacks that had a value in both codes.", "errors_from_the_lines_bend_and_any_leak_alone": {"permittivity": 0.003, "inverse_capacitance_m2_per_F": 0.04}, "electronic_permittivity": 3.02, "inverse_interface_capacitance_m2_per_F": -1.3, "added_oxide_thickness_A": -0.5}, "bulk_crystal": {"method": "The dielectric response of the film's bulk crystal in r²SCAN+rVV10, along the film's normal, at 0 K and in a fixed cell", "program": "our DFT code", "known_error": "Against measurements, the electronic value was 5% too high on average (41 crystals). The static one was a median of 5% off (43), but up to 60% too high where a mode is soft, and over three times too high in rutile.", "pressure_at_this_lattice_GPa": 1.3, "static_permittivity": 9.38, "electronic_permittivity": 3.01}, "structure": {"about": "As relaxed above. The first 88 atoms are the film's.", "cell_in_the_plane_A": [[5.918, 0.0], [0.0, 5.918]], "symbols": "Mg O Mg O Mg O Mg O Mg O Mg O Mg O Mg O Mg O Mg O Mg O Mg O Mg O Mg O Mg O Mg O Mg O Mg O Mg O Mg O Mg O Mg O Mg O Mg O Mg O Mg O Mg O Mg O Mg O Mg O Mg O Mg O Mg O Mg O Mg O Mg O Mg O Mg O Mg O Mg O Mg O Mg O Mg O Mg O Pd Pd Pd Pd Pd Pd Pd Pd Pd Pd Pd Pd Pd Pd Pd Pd Pd Pd Pd Pd Pd Pd Pd Pd Pd", "positions_A": "5.91 5.93 37.80; 1.48 1.49 37.84; 1.48 1.49 35.72; 2.96 5.93 35.72; 5.91 5.93 33.62; 1.48 1.49 33.62; 1.48 1.49 31.52; 0.00 0.01 31.52; 2.96 2.97 29.42; 1.48 1.49 29.42; 1.48 1.49 27.32; 0.00 2.97 27.32; 0.00 0.01 25.22; 1.48 1.49 25.22; 1.48 1.49 23.12; 2.96 0.01 23.12; 5.91 5.93 21.01; 1.48 1.49 21.01; 1.48 1.49 18.92; 5.91 5.92 18.91; 5.91 0.04 16.80; 1.48 1.49 16.86; 5.91 2.97 37.80; 1.48 4.45 37.84; 1.48 4.45 35.72; 2.96 2.97 35.72; 5.91 2.97 33.62; 1.48 4.45 33.62; 1.48 4.45 31.52; 0.00 2.97 31.52; 2.96 5.93 29.42; 1.48 4.45 29.42; 1.48 4.45 27.32; 0.00 5.93 27.32; 0.00 2.97 25.22; 1.48 4.45 25.22; 1.48 4.45 23.12; 2.96 2.97 23.12; 5.91 2.97 21.01; 1.48 4.45 21.02; 1.48 4.45 18.91; 5.91 2.98 18.91; 0.03 2.97 16.80; 1.48 4.45 16.82; 2.96 5.93 37.80; 4.44 1.49 37.84; 4.44 1.49 35.72; 5.91 5.93 35.72; 2.96 5.93 33.62; 4.44 1.49 33.62; 4.44 1.49 31.52; 2.96 0.01 31.52; 5.91 2.97 29.42; 4.44 1.49 29.42; 4.44 1.49 27.32; 2.96 2.97 27.32; 2.96 0.01 25.22; 4.44 1.49 25.22; 4.44 1.49 23.12; 5.92 0.01 23.12; 2.96 5.93 21.01; 4.44 1.49 21.02; 4.44 1.49 18.91; 2.96 5.92 18.91; 2.93 5.93 16.80; 4.44 1.49 16.82; 2.96 2.97 37.80; 4.44 4.45 37.84; 4.44 4.45 35.72; 5.91 2.97 35.72; 2.96 2.97 33.62; 4.44 4.45 33.62; 4.44 4.45 31.52; 2.96 2.97 31.52; 5.91 5.93 29.42; 4.44 4.45 29.42; 4.44 4.45 27.32; 2.96 5.93 27.32; 2.96 2.97 25.22; 4.44 4.45 25.22; 4.44 4.45 23.12; 5.92 2.97 23.12; 2.96 2.97 21.01; 4.44 4.45 21.02; 4.44 4.45 18.92; 2.96 2.98 18.91; 2.96 2.94 16.80; 4.44 4.45 16.74; 3.25 0.90 6.00; 2.66 5.04 8.04; 3.25 0.90 10.11; 2.68 5.03 12.17; 3.25 0.91 14.17; 4.44 4.45 6.00; 3.84 2.67 8.04; 4.44 4.45 10.08; 3.85 2.70 12.17; 4.44 4.45 14.43; 0.88 5.63 6.00; 0.29 3.86 8.04; 0.88 5.63 10.11; 0.27 3.86 12.17; 0.90 5.63 14.17; 2.07 3.27 6.00; 1.48 1.49 8.04; 2.07 3.27 10.11; 1.48 1.49 12.14; 2.05 3.27 14.17; 5.62 2.08 6.00; 5.03 0.31 8.04; 5.62 2.08 10.11; 5.02 0.29 12.17; 5.62 2.07 14.17"}, "run_times": ["structure search with the learned potential PET-MAD and D3 (113 atoms): 144 s on 16 vCPUs (AMD EPYC).", "r²SCAN+rVV10 relaxation of the stack in our DFT code (113 atoms): 173 s on 16 vCPUs (AMD EPYC).", "r²SCAN+rVV10 gating of the stack with frozen ions in our DFT code (113 atoms): 341 s on 16 vCPUs (AMD EPYC).", "r²SCAN+rVV10 gating of the stack with relaxed ions in our DFT code (113 atoms): 997 s on 16 vCPUs (AMD EPYC).", "r²SCAN+rVV10 dielectric response of the bulk crystal in our DFT code (2 atoms): 12 s on 16 vCPUs (AMD EPYC)."]}